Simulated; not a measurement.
{"formula": "K3Ta2AsSe11", "space_group": "Cc", "property": "the gap and the moments in a hybrid functional", "method": {"name": "a hybrid functional, starting from the crystal as relaxed in r²SCAN+rVV10", "program": "dft", "settings": {"hybrid": "r2SCANh"}, "run_in": "r²SCANh", "as_run": ["The DFT code calculated the crystal as relaxed in r²SCAN+rVV10, with no atom moved, in r²SCANh, which has 10% exact exchange at every range, with the rest of exchange and correlation from r²SCAN."], "in_general": "Bands and any moments are made self-consistent in the hybrid from the ground state's magnetic order, with atoms held and without spin–orbit coupling. The less a crystal screens, the more exact exchange it needs. In our tests against 125 nonmagnetic solids' measured gaps, HSE06 was mostly nearer where PBE0 gave under 5 eV, which averaged 0.5 too wide. PBE0 was nearer above. Beyond 6.5 eV both fell short. The DFT code gives the levels and the moments, and our own scripts find the band edges among them."}, "notes": ["The DFT code calculated the crystal as relaxed in r²SCAN+rVV10, with no atom moved, in r²SCANh, which has 10% exact exchange at every range, with the rest of exchange and correlation from r²SCAN."], "values": {"band_gap_by_r²SCANh_in_eV": 1.98}, "structure": {"cell": {"a": 14.902, "b": 12.882, "c": 9.946, "beta": 100.61}, "sites": [["K", "4a", 0, 0.0674, 0], ["K", "4a", 0.1174, 0.417, 0.7547], ["K", "4a", 0.2431, 0.0751, 0.6626], ["Ta", "4a", 0.1988, 0.2286, 0.2728], ["Ta", "4a", 0.3832, 0.2921, 0.0878], ["As", "4a", 0.4604, 0.1495, 0.8173], ["Se", "4a", 0.0372, 0.1703, 0.6742], ["Se", "4a", 0.087, 0.3117, 0.0724], ["Se", "4a", 0.1174, 0.3497, 0.4268], ["Se", "4a", 0.1271, 0.076, 0.3299], ["Se", "4a", 0.2031, 0.2019, 0.0127], ["Se", "4a", 0.2986, 0.4656, 0.0264], ["Se", "4a", 0.3078, 0.4062, 0.2521], ["Se", "4a", 0.332, 0.248, 0.4838], ["Se", "4a", 0.3683, 0.1554, 0.2945], ["Se", "4a", 0.3915, 0.3159, 0.8284], ["Se", "4a", 0.395, 0.0922, 0.0123]], "relaxed_in": "r²SCAN+rVV10", "starting_structure": "a measured one from the Crystallography Open Database"}, "notes_on_the_results": {"notes": ["Band gap (r²SCANh): 1.98 eV, indirect, from a point near k = (0.44, 0, 0.27) to a point near k = (0.85, 0, −0.58). At their nearest, the two edges' k-points lie 0.21 Å⁻¹ apart. The least direct gap is 2.03 eV, at a point near k = (0.73, 0.07, −0.58). r²SCAN+rVV10's own gap is 1.45 eV, from a point near k = (0, 0.65, 0) to a point near k = (0.85, 0, −0.58), and its least direct gap is 1.50 eV. Here k is in the reciprocal axes of the conventional cell."]}, "run_times": {"this_calculation": ["r²SCANh single point with band energies (34 atoms, 9 k-points, bands at 8 k-points): 3.3 min on 32 vCPUs (Intel Xeon)."]}}